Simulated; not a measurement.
{"formula": "Hf2Pd2AlBi", "space_group": "I-42d", "property": "band gap", "method": {"name": "HSE06, without phonons or spin–orbit coupling, but for the values that name the coupling", "program": "dft", "known_error": "In our tests on nine compounds of Pd, Pt or Ir without moments, none an oxide, fluoride or chloride, HSE06 missed the measured gap by 0.3 eV on average, either way."}, "notes": ["The change that spin–orbit coupling makes to the gap is from HSE06 made self-consistent with it."], "structure": {"cell": {"a": 6.312, "c": 12.596}, "sites": [["Hf", "8c", 0, 0, 0.2441], ["Pd", "8d", 0.2341, 0.25, 0.125], ["Al", "4a", 0, 0, 0], ["Bi", "4b", 0, 0, 0.5]], "relaxed_in": "r²SCAN", "starting_structure": "a calculated one from the Open Quantum Materials Database"}, "values": {"band_gap_eV": 0.55, "gap_type": "direct", "valence_top_at": "Γ", "conduction_bottom_at": "Γ", "least_direct_gap_eV": 0.55, "band_gap_with_spin_orbit_eV": 0.55, "least_direct_gap_with_spin_orbit_eV": 0.55}, "ground_state": {"method": "r²SCAN", "program": "dft", "energy_above_hull_meV_per_atom": 16, "band_gap_eV": 0.47, "band_gap_with_spin_orbit_eV": 0.46, "magnetic_order": "none"}, "notes_on_the_results": {"notes": ["The coupling changes the ground state's gap, and its direct gaps on average, by so little that the bands are taken not to be inverted by it."]}, "run_times": {"this_property": ["HSE06 single point with band energies, 2 runs (12 atoms): 50 s (32 k-points, bands at 4 k-points) and 2.2 min (75 k-points, bands at 6 k-points) on 16 vCPUs (AMD EPYC).", "HSE06+SOC single point with band energies (12 atoms, 75 k-points, bands at 2 k-points): 6.8 min on 32 vCPUs (AMD EPYC).", "Together these used 4.5 vCPU-hours."]}}